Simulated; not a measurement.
{"formula": "SrCa2LaPt", "space_group": "P4/mmm", "property": "vacancy", "of": {"defect": "Sr vacancy", "charge": 0}, "method": {"name": "r²SCAN supercell, relaxed in a fixed cell", "program": "dft", "known_error": "In 25 pure metals the vacancy's energy was 0.3 eV from the measured one on average and up to 1.1 eV off; no alloy or metallic compound was checked, and of magnetic compounds only two oxides, whose O vacancies were 0.3 and 0.9 eV too high."}, "notes": ["It is in a supercell of 60 atoms that repeats every 11.7 Å.", "In the compound the chemical potential of Sr is at most its element's, and wherever it is lower, the vacancy costs less by as much.", "The values leave out spin–orbit coupling."], "caution": "Some of these results are doubtful; see the notes after them.", "structure": {"cell": {"a": 5.842, "c": 5.613}, "sites": [["Sr", "1a", 0, 0, 0], ["Ca", "2e", 0, 0.5, 0.5], ["La", "1c", 0.5, 0.5, 0], ["Pt", "1d", 0.5, 0.5, 0.5]], "relaxed_in": "r²SCAN", "starting_structure": "a calculated one from the Alexandria database"}, "values": {"formation_energy_with_its_atom_put_in_its_element_eV": 0.98, "the_same_with_no_atom_moved_eV": 1.03, "element_as": "fcc Sr (space group Fm-3m, ferromagnetic in r²SCAN, unlike the real metal; the moments lower that metal by about 8 meV per Sr atom)", "change_of_net_moment_muB": null}, "ground_state": {"method": "r²SCAN", "program": "dft", "energy_above_hull_meV_per_atom": 32, "magnetic_order": "none"}, "notes_on_the_results": {"notes": ["Relaxing moves the nearest atoms: 8 Ca by 0.09 Å inwards; 4 La by under 0.01 Å.", "A learned potential (PET-OMat) gave DFT its first guess, and found no other low minimum by pushing the atoms around this vacancy.", "It came out with a moment of 0.4 μB, which isn't settled, since r²SCAN gives false moments to some non-magnetic metals."]}, "run_times": {"this_property": ["The learned potential PET-OMat, relaxations of a supercell with a vacancy (59 atoms, 1 defect position): 33 s on 16 vCPUs (AMD EPYC).", "r²SCAN relaxation in a fixed cell, 3 runs (8 k-points): from 18 s (59 atoms, 4 steps) to 64 s (59 atoms, spin-polarised, 2 steps) on 16 vCPUs, summing to 2.2 min.", "r²SCAN single point, 4 runs (59 atoms, spin-polarised): from 82 s (8 k-points) to 16 min (64 k-points) on 16 vCPUs, summing to 24 min.", "r²SCAN single point, 2 runs (5 atoms): 6 s (96 k-points) and 13 s (768 k-points) on 4 vCPUs (AMD EPYC).", "Together these used 7.1 vCPU-hours.", "Its runs, timed or not, include those on the perfect crystal, but not any shared ones behind its element's energy."]}}